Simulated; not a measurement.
{"formula": "C14H12N2O4S", "space_group": "P2_1", "property": "band gap", "method": {"name": "HSE06, without phonons or spin–orbit coupling, but for the values that name the coupling", "program": "dft", "known_error": ""}, "notes": ["Coordinates of k are in the reciprocal axes of the conventional cell."], "structure": {"cell": {"a": 6.658, "b": 7.257, "c": 13.542, "beta": 96.06}, "sites": [["C", "2a", 0.0291, 0, 0.0175], ["C", "2a", 0.1718, 0.1995, 0.6422], ["C", "2a", 0.1979, 0.3865, 0.661], ["C", "2a", 0.203, 0.9227, 0.082], ["C", "2a", 0.2041, 0.0778, 0.7212], ["C", "2a", 0.2486, 0.9713, 0.1881], ["C", "2a", 0.2479, 0.4577, 0.7551], ["C", "2a", 0.2646, 0.1478, 0.8156], ["C", "2a", 0.2667, 0.829, 0.2576], ["C", "2a", 0.2724, 0.1537, 0.2199], ["C", "2a", 0.2849, 0.336, 0.8338], ["C", "2a", 0.3069, 0.868, 0.3583], ["C", "2a", 0.3144, 0.1925, 0.3204], ["C", "2a", 0.3314, 0.0499, 0.3897], ["H", "2a", 0.0433, 0.4132, 0.0409], ["H", "2a", 0.0655, 0.6015, 0.9513], ["H", "2a", 0.124, 0.1514, 0.568], ["H", "2a", 0.1846, 0.9311, 0.7093], ["H", "2a", 0.2486, 0.7848, 0.0625], ["H", "2a", 0.2499, 0.6871, 0.2325], ["H", "2a", 0.2645, 0.2636, 0.1655], ["H", "2a", 0.2648, 0.6042, 0.7665], ["H", "2a", 0.3176, 0.7568, 0.4121], ["H", "2a", 0.3341, 0.3339, 0.3452], ["H", "2a", 0.3327, 0.3871, 0.9078], ["H", "2a", 0.3656, 0.081, 0.468], ["O", "2a", 0.1692, 0.4484, 0.4932], ["O", "2a", 0.1718, 0.68, 0.594], ["O", "2a", 0.2703, 0.8094, 0.8801], ["O", "2a", 0.4415, 0.5126, 0.0635], ["N", "2a", 0.1769, 0.5145, 0.5769], ["N", "2a", 0.2341, 0.0683, 0.007], ["S", "2a", 0.3442, 0.9897, 0.9108]], "relaxed_in": "r²SCAN+rVV10", "starting_structure": "a measured one from the Crystallography Open Database"}, "values": {"band_gap_eV": 3.17, "gap_type": "indirect, but nearly direct", "valence_top_at": "Γ", "conduction_bottom_at": "zone-boundary point k = (0, 0, 0.5)", "least_direct_gap_eV": 3.19, "least_direct_gap_at": "Γ", "band_gap_with_spin_orbit_eV": 3.17}, "ground_state": {"method": "r²SCAN+rVV10", "program": "dft", "energy_above_hull_meV_per_atom": 372, "band_gap_eV": 2.38, "magnetic_order": "none"}, "notes_on_the_results": {"notes": ["At their nearest, the two edges' k-points lie 0.23 Å⁻¹ apart.", "Spin–orbit coupling doesn't change the gap in r²SCAN on this structure, and so is taken not to change HSE06's."]}, "run_times": {"this_property": ["HSE06 single point with band energies (66 atoms, 18 k-points, bands at 6 k-points): 83 s on 32 vCPUs (Intel Xeon).", "r²SCAN single point, 2 runs (66 atoms): 10 s (18 k-points) and 30 s (75 k-points) on 16 vCPUs.", "r²SCAN single point with band energies, 2 runs (66 atoms, 18 k-points): 19 s (bands at 23 k-points) and 89 s (bands at 69 k-points) on 16 vCPUs.", "r²SCAN+SOC single point with band energies (66 atoms, 18 k-points, with a search for the band edges over many further k-points): 2.3 min on 16 vCPUs (AMD EPYC).", "Together these used 2.0 vCPU-hours.", "Of these, the runs added for a study of the band edges with spin–orbit coupling (methods run: r²SCAN, r²SCAN+SOC) used 76 vCPU-minutes.", "A calculation may also rest on runs that weren't added for it."]}}